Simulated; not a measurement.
{"step": "CNC(CH2)NC* → CH2CNC* + CN*", "covered_by": "CH*, 8 in the cell, or 7.9 a nm²", "face": "Ru(0001)", "about": "Part of a network of reactions for the thermal atomic layer deposition of Ru on itself. The slab was cut from the crystal at rev-vdW-DF2's lattice (a = 2.711, c = 4.276 Å), and is 6.4 Å thick, with its lowest 50% of atoms held. In rev-vdW-DF2's tests of this slab with Cl, CO and an adatom, a finer k-mesh than the energies' moved an energy of adsorption by up to 0.01 eV (0.5%), a wider cell (where the site was the same) by 0.01 eV (0.6%), and more held layers by 0.07 eV (3.3%), where the percentages are of those energies' mean size.", "method": "Plane-wave PAW DFT in our DFT code. rev-vdW-DF2 made the structures and vibrations, from starts that learned potentials proposed, and r²SCAN+rVV10, optB88-vdW and RPBE are single points on those structures. optB88-vdW is close kin to rev-vdW-DF2, so their agreement shows little. RPBE has no dispersion, so it binds large fragments too weakly, to the slab and to each other. A star marks what is adsorbed. Energies are electronic, with no zero-point energy unless they say so. PET-MAD ran with D3 dispersion. The slab is Ru64, with its lowest 32 atoms held, in a cell of 1.02 nm² by 22.5 Å, with a dipole correction. Its k-mesh is 2×2 shifted for structures and 3×3 shifted for energies, which are extrapolated from a Gaussian smearing of 0.2 eV. Each energy had a search for lower electronic states. rev-vdW-DF2's also tested for a magnet, and the other methods have spin only where it found one. In a bond or a structure the slab's atoms are marked (s) and the layer's (l), and z is from the slab's highest atom under the layer alone. Atoms count as bonded within 1.22 times the sum of their covalent radii plus 0.1 Å, and hollows of different stacking aren't told apart. Wavenumbers are with the slab held still, so by the reduced mass the stretch of a bond to one of its atoms is too low, by up to about half where that atom is much the lighter. The layer is held still too, so the stretch of a heavy atom's bond to one of its light atoms can be several times too low. The layer's copies are spectators, and whatever the equation names is added to them. Every structure has that same count, which stay whole on the slab but are arranged anew, and its energy is taken against the layer alone, as its own search arranged it, which needn't be the lowest way. What is added can squeeze the spectators into the rest of a small cell, which can cost more than on a wide face at this coverage. Only a metal atom that is added, bare or in a complex, may bond to spectators, and not if one of its ligands is their like. Any other bond to one counts as another species, and so as another step. Whether such a layer would form, or last at a process's temperature, isn't tested here. Each reactant and product is at its lowest found, in a cell of its own with the whole layer.", "the_layer_alone_in_rev-vdW-DF2": {"copies_by_their_bonds": {"C to 3 Ru": 8}}, "search": "The learned potential PET-MAD began 18 scans and 40 guesses with the bonds half made, tried tops in 64 further arrangements of the spectators, and refined the lowest. DFT tried 3 of its lowest paths, and a lower one may exist. Moves between sites, of the spectators too, are taken to be faster than the step.", "known_errors": ["Against 15 barriers of small molecules on Ru, Rh, Ir and NiAl, derived from measurements (three are those of functionals that match molecular beams, one of them RPBE), the mean absolute error was 0.41 eV (46% of the mean size) in rev-vdW-DF2, 0.50 (55%) in r²SCAN+rVV10, 0.35 (39%) in optB88-vdW and 0.16 (18%) in RPBE. On average rev-vdW-DF2 put the 7 from the gas 0.56 eV (77%) too low, the 5 splittings on the surface 0.29 eV (31%) too low and the 3 recombinations 0.28 eV (22%) too high. In rev-vdW-DF2, 29 differences between them of over 0.2 eV (0.87 on average) were 58% off, and 86% had the right sign. So rev-vdW-DF2 missed our pass mark (0.2 eV and 25%, with differences under 50% off and 85% right in sign). RPBE met it. Trends between faces are barely tested. No measured case had a halogen, a precursor or a large ligand, or was on Mo or a silicide.", "That check is of clean faces. Among spectators only two values were checked, water's binding among O on Ru and CO's barrier to burning among O on Rh (with 0.44 of a layer, against the measured 0.5), and the mean absolute error was 0.18 eV (20% of the mean size) in rev-vdW-DF2, 0.33 (37%) in r²SCAN+rVV10, 0.18 (21%) in optB88-vdW and 0.27 (30%) in RPBE. These are too few for a pass.", "A lower arrangement may exist. A fragment that is no step's reactant has seldom had such a start.", "Of 161 random states and tops on covered faces, a search twice as long from another seed found one lower by over 0.1 eV for 29 (18%), by 1.12 eV at most, and only a higher one for 25. It found one for 1 of the 2 that had none.", "In 14 random cases with no spin in the narrower cells, VASP's r²SCAN+rVV10 gave the saddles' heights over their two ends within 0.008 eV of this program's on average (1.0% of their mean size), and 0.04 eV at worst."], "outcome": "The top is a saddle that was converged on DFT's forces, with a negative curvature along its mode. DFT relaxations from its two sides gave the structures before and after it. Those could stop at 0.05 eV/Å, so either may be a shelf and no true minimum.", "top_above_the_reactants_eV": {"covered": {"rev-vdW-DF2": 1.23, "r²SCAN+rVV10": 1.3, "optB88-vdW": 1.21, "RPBE": 1.22, "range": "0.09 eV, 7% of their mean size (0.09 eV without RPBE)"}, "clean": {"rev-vdW-DF2": 1.08, "r²SCAN+rVV10": 1.14, "optB88-vdW": 1.07, "RPBE": 1.06}}, "top_above_the_products_eV": {"covered": {"rev-vdW-DF2": 1.04, "r²SCAN+rVV10": 1.15, "optB88-vdW": 1.08, "RPBE": 1.16, "range": "0.12 eV, 11% of their mean size (0.11 eV without RPBE)"}, "clean": {"rev-vdW-DF2": 0.91, "r²SCAN+rVV10": 1.03, "optB88-vdW": 0.93, "RPBE": 1.0}}, "reaction_energy_eV": {"covered": {"rev-vdW-DF2": 0.19, "r²SCAN+rVV10": 0.15, "optB88-vdW": 0.12, "RPBE": 0.06, "range": "0.13 eV, 100% of their mean size (0.07 eV without RPBE)", "signs": "agree"}, "clean": {"rev-vdW-DF2": 0.17, "r²SCAN+rVV10": 0.11, "optB88-vdW": 0.14, "RPBE": 0.07}}, "rise_of_the_top_from_the_clean_face_eV": {"rev-vdW-DF2": 0.67, "r²SCAN+rVV10": 0.78, "optB88-vdW": 0.69, "RPBE": 1.0, "range": "0.33 eV, 42% of their mean size (0.11 eV without RPBE)", "signs": "agree"}, "rates": {"about": "By transition-state theory, at kT/h over the highest in free energy of the top and the two sides, with no tunnelling, diffusion or count of equivalent paths. Where two fragments meet, a constant is per site, and is to be multiplied by both coverages. The adsorbate's atoms vibrate harmonically on a rigid slab, with imaginary modes and those under 50 cm⁻¹ raised to that, which understates the entropy of what is loosely bound. They leave out the layer's own vibrations and the entropy of its arrangements.", "°C": [200, 300, 400], "forward": {"rev-vdW-DF2_zero_point_change_to_the_top_eV": -0.09, "rev-vdW-DF2_prefactor_over_the_top_at_300_°C_per_s": "2.3e+13", "log10_rate_constant_per_s": {"rev-vdW-DF2": [1.2, 3.4, 5.0], "r²SCAN+rVV10": [0.5, 2.8, 4.4], "optB88-vdW": [1.4, 3.6, 5.1], "RPBE": [1.2, 3.4, 5.0], "range": [0.9, 0.8, 0.7], "range_without_RPBE": [0.9, 0.8, 0.7]}}, "backward": {"rev-vdW-DF2_zero_point_change_to_the_top_eV": 0.0, "rev-vdW-DF2_prefactor_over_the_top_at_300_°C_per_s": "3.3e+12", "log10_rate_constant_per_s": {"rev-vdW-DF2": [1.5, 3.5, 4.8], "r²SCAN+rVV10": [0.3, 2.5, 4.0], "optB88-vdW": [1.0, 3.1, 4.5], "RPBE": [0.2, 2.3, 3.8], "range": [1.3, 1.2, 1.0], "range_without_RPBE": [1.2, 1.0, 0.8]}}}, "in_rev-vdW-DF2": {"apart": {"CNC(CH2)NC*": "C to 3 Ru (×2); N to 1 Ru (×2); C to 1 Ru", "CN*": "C to 3 Ru; N to 2 Ru", "CH2CNC*": "C to 3 Ru (×2); N to 1 Ru; C to 1 Ru"}, "along_the_path": {"before": {"eV_against_the_top_on_the_structures_mesh": -1.23, "parting_N2–C3_Å": 1.4, "bonded": "C to 3 Ru (×2); N to 1 Ru (×2); C to 1 Ru"}, "top": {"eV_against_the_top_on_the_structures_mesh": 0.0, "parting_N2–C3_Å": 2.13, "bonded": "C to 3 Ru (×3); N to 1 Ru (×2); C to 1 Ru"}, "after": {"eV_against_the_top_on_the_structures_mesh": -0.18, "parting_N2–C3_Å": 3.08, "bonded": "C to 3 Ru (×3); C to 1 Ru; N to 1 Ru"}}, "at_the_top": {"bonds_to_the_slab_Å": {"C1–Ru(s)": [2.03, 2.13, 2.15], "N2–Ru(s)": [2.35], "C3–Ru(s)": [2.18, 2.3, 2.51], "C4–Ru(s)": [2.2], "N7–Ru(s)": [2.16], "C8–Ru(s)": [2.01, 2.03, 2.04]}, "own_bonds_Å": {"C1–N2": 1.24, "C3–C4": 1.43, "C4–H5": 1.09, "C4–H6": 1.1, "C3–N7": 1.38, "N7–C8": 1.36}, "bader_charge_e": -1.32, "bader_charges_e": {"C1": 0.39, "N2": -1.02, "C3": 0.25, "C4": -0.11, "H5": 0.05, "H6": 0.05, "N7": -1.01, "C8": 0.08}, "work_function_eV": {"the_layer_alone": 4.47, "with_it": 4.69}, "wavenumbers_cm-1": "176i 206 223 264 301 323 367 420 439 444 487 531 567 638 647 874 889 1020 1163 1268 1388 1593 2991 3073", "to_the_nearest_spectators_Å": ["C1–C(l) 2.59", "C1–C(l) 2.78", "C8–C(l) 2.80"], "structure_Å": "C1 0.00 0.00 1.35; N2 -0.76 -0.48 2.20; C3 -2.65 0.28 1.58; C4 -3.75 -0.54 1.99; H5 -3.49 -1.53 2.37; H6 -4.54 -0.03 2.55; N7 -2.50 1.62 1.88; C8 -1.56 2.29 1.17; Ru(s) -1.52 -0.69 -0.01; Ru(s) 1.27 -0.71 -0.07; Ru(s) -0.06 1.65 0.00; Ru(s) -4.15 -0.72 -0.16; Ru(s) -2.89 1.65 -0.24; Ru(s) -1.47 3.98 0.05; C(l) 1.17 -2.30 1.14; C(l) 1.38 2.41 1.22; C(l) -2.92 4.74 1.23"}}, "notes_on_the_results": {"doubts": ["The top is taken against the reactant's rearranged layer too."]}, "run_times": ["a search for a fragment's layers with the learned potential PET-MAD (104 atoms): 704 s on 16 vCPUs (AMD EPYC).", "anneals by molecular dynamics, and relaxations with a learned potential, and not DFT (80 atoms): 97 s on one shared H100.", "relaxations with a learned potential, and not DFT (80 atoms): 1 s on one shared H100.", "rev-vdW-DF2 relaxation of a slab in our DFT code, 5 runs (80 atoms): 40 to 81 s each on 16 vCPUs (AMD EPYC, Intel Xeon).", "rev-vdW-DF2 single point on a slab in our DFT code, with a search for lower electronic states, 5 runs (80 to 88 atoms): 28 to 347 s each on 16 vCPUs (AMD EPYC).", "a search for a fragment's poses with the learned potential PET-MAD (72 atoms): 233 s on 16 vCPUs (AMD EPYC).", "a search for a step's saddles with the learned potential PET-MAD, 2 runs (72 to 88 atoms): 232 to 949 s each on 16 vCPUs (AMD EPYC, Intel Xeon).", "a search for a fragment's poses among spectators with the learned potential PET-MAD (88 atoms): 408 s on 16 vCPUs (Intel Xeon).", "rev-vdW-DF2 search for a saddle and its ends in our DFT code, with the learned potential PET-MAD choosing the steps (88 atoms): 556 s on 16 vCPUs (AMD EPYC).", "r²SCAN+rVV10 single point on a slab in our DFT code, with a search for lower electronic states, 3 runs (80 to 88 atoms): 127 to 135 s each on 16 vCPUs (AMD EPYC).", "optB88-vdW single point on a slab in our DFT code, with a search for lower electronic states, 3 runs (80 to 88 atoms): 40 to 48 s each on 16 vCPUs (AMD EPYC).", "RPBE single point on a slab in our DFT code, with a search for lower electronic states, 3 runs (80 to 88 atoms): 30 to 67 s each on 16 vCPUs (AMD EPYC, Intel Xeon).", "rev-vdW-DF2 force constants of an adsorbate by finite differences in our DFT code, 2 runs (88 atoms): 492 to 982 s each on 16 vCPUs (Intel Xeon)."]}